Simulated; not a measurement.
{"formula": "Ti4FeRh", "space_group": "P4/mmm", "property": "magnetic moments under pressure", "method": {"name": "r²SCAN, from cells of slightly less and more volume with the shape and atoms relaxed, at 0 K", "program": "dft", "known_error": "In our tests of r²SCAN on three strongly magnetic metals, the net moment's fall with pressure was within 12% of the measured one in two of them, but three times too small in YFe₂, and in 29 crystals whose d ln m/d ln V was 1 or more, another meta-GGA found no magnetic order in half, and typically differed by a factor of two in the rest."}, "notes": ["The remaining notes are on the crystal's structure and ground state.", "r²SCAN puts the magnetic metals Cr, Fe and Co too low in energy beside many of their compounds, so one that has been made can seem unstable, most of all where that element is among its competing phases."], "caution": "The crystal's structure or ground state is in some doubt; see the notes after the results.", "structure": {"cell": {"a": 3.022, "c": 9.654}, "sites": [["Ti", "2g", 0, 0, 0.3356], ["Ti", "2h", 0.5, 0.5, 0.1495], ["Fe", "1a", 0, 0, 0], ["Rh", "1d", 0.5, 0.5, 0.5]], "relaxed_in": "r²SCAN", "starting_structure": "a calculated one from the Open Quantum Materials Database"}, "values": {"log_moment_slope_with_log_volume": 19.4, "hydrostatic_bulk_modulus_GPa": 140}, "ground_state": {"method": "r²SCAN", "program": "dft", "energy_above_hull_meV_per_atom": 41, "magnetic_order": "ferrimagnetic", "kind_of_order_is_decided_in_this_method": false}, "notes_on_the_results": {"notes": ["With 0.5% less and more volume (steps of 0.005 in ln V), and the shape and atoms relaxed, in the same magnetic order, the pressure changes by +0.714 and −0.687 GPa, which is a bulk modulus of 140 GPa. Each 1% of volume changes a by 0.34% and c by 0.32%.", "The integral of the spin density's size, which is 0.26 μB per atom, changes by −9.62% when squeezed and by +9.76% when stretched, so d ln m/d ln V is 19.38. The net moment changes by −0.0127 and +0.0127 μB per formula unit.", "The usual steps of 2%, with a looser tolerance on the forces, were set aside, since a cell's spin density had fallen by over half, or doubled. That may be the crystal's own response, in which case these results hold only for small changes of volume, or it may be numerical, as where a run ends in a higher electronic state.", "The three cells that give the values were all relaxed in the DFT code. The run times, inputs and messages also cover those of the larger steps.", "The remaining notes are on the crystal's structure and ground state.", "The magnetic order is undecided, since the lowest states are too close to rank with confidence. DFT often gives a metal weak moments that the real one lacks, so this one's may not be real."]}, "run_times": {"this_property": ["r²SCAN relaxation in a fixed cell, 9 runs (6 atoms, 972 k-points, spin-polarised): from 16 s to 24 s (both of those: 3 steps) on 16 vCPUs (AMD EPYC), summing to 3.1 min.", "r²SCAN relaxation in a fixed cell, 5 runs (6 atoms, 972 k-points, spin-polarised): from 40 s (1 step) to 1.7 min (3 steps) on 4 vCPUs (Intel Xeon), summing to 5.7 min.", "Together these used 73 vCPU-minutes."]}}